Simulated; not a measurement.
{"formula": "Sm2MgIrO6", "space_group": "P2_1/c", "property": "electric field gradients and quadrupole couplings", "method": {"name": "r²SCAN", "program": "our DFT code", "known_error": "These runs use our DFT code's usual PAW data, as the ground state did."}, "notes": ["The gradients are for atoms at rest. Vzz is the tensor's principal value of largest size. A coupling is the size of eQVzz/h, for the isotope's tabulated quadrupole moment Q (Stone, IAEA, INDC(NDS)-0833, 2021). A site's number counts its element's sites in the structure's order.", "Spin–orbit coupling is left out, which can move the gradients at and beside Ir. In our tests it moved some heavy elements' by next to nothing, and Bi's in Bi₂Se₃ by over half.", "The gradients are those of the magnetic state, whose order, uneven filling of the orbitals or slight distortion can give a site a gradient or an asymmetry that the structure's symmetry forbids. Where it makes a site's atoms differ, the largest is given. An NQR line leaves out the hyperfine field of that order, which would split it.", "The gradient at Ir depends on how its open d shell is filled, which spin–orbit coupling, left out here, can change. In our tests on four salts of Fe with nearly degenerate d orbitals, the splittings were mostly 1.6 to 3 times too large.", "Any hyperfine field from the 4f moments of Sm is left out.", "The remaining notes are on the crystal's structure and ground state.", "Sm is calculated as trivalent, with its 4f electrons held in the core, so their moment and levels are left out. Its PAW file is pslibrary's, regenerated with an added f projector that was set by agreement with VASP.", "Sm's empty 4f level may really lie below the conduction band, and narrow the gap.", "The ground state's values with spin–orbit coupling are our DFT code's without it, plus the changes that VASP finds in r²SCAN, since our DFT code can't add it with our PAW files that hold 4f electrons in the core.", "The magnetic orders were compared without spin–orbit coupling, which is strong on Ir, and can change which is lowest.", "r²SCAN can choose the wrong magnetic order, or give one to a crystal that really has none."], "caution": "The crystal's structure or ground state is in some doubt; see the notes after the results.", "values": {"sites": {"Sm": {"Vzz_1e21_V_per_m2": null}, "Mg": {"Vzz_1e21_V_per_m2": 0.79, "asymmetry": 0.22, "isotope": "25Mg", "quadrupole_coupling_size_MHz": 3.79, "highest_NQR_line_MHz": 1.13}, "Ir": {"Vzz_1e21_V_per_m2": -29.5, "asymmetry": 0.23, "Vzz_axis": "towards a neighbouring O", "isotope": "191Ir", "quadrupole_coupling_size_MHz": 582, "highest_NQR_line_MHz": 293}, "O1": {"Vzz_1e21_V_per_m2": 7.37, "asymmetry": 0.37, "isotope": "17O", "quadrupole_coupling_size_MHz": 4.56, "highest_NQR_line_MHz": 1.33}, "O2": {"Vzz_1e21_V_per_m2": 8.63, "asymmetry": 0.33, "isotope": "17O", "quadrupole_coupling_size_MHz": 5.34, "highest_NQR_line_MHz": 1.57}, "O3": {"Vzz_1e21_V_per_m2": 7.94, "asymmetry": 0.4, "isotope": "17O", "quadrupole_coupling_size_MHz": 4.92, "highest_NQR_line_MHz": 1.43}}}, "structure": {"cell": {"a": 5.386, "b": 5.723, "c": 9.399, "beta": 125.06}, "sites": [["Sm", "4e", 0.27, 0.0689, 0.748], ["Mg", "2a", 0, 0, 0], ["Ir", "2d", 0.5, 0, 0.5], ["O", "4e", 0.1487, 0.0311, 0.2528], ["O", "4e", 0.2473, 0.7011, 0.0547], ["O", "4e", 0.3659, 0.2044, 0.053]], "relaxed_in": "r²SCAN", "starting_structure": "a calculated one from the Materials Project"}, "ground_state": {"method": "r²SCAN", "program": "our DFT code", "energy_above_hull_meV_per_atom": 0, "magnetic_order_without_4f_moments": "antiferromagnetic"}, "notes_on_the_results": {"notes": ["In 10²¹ V/m², Vzz comes out as −11.3 (asymmetry 0.13) at Sm. That isn't given as a value, since the 4f electrons are frozen as a round shell, which leaves out their own gradient.", "By Löwdin's projections in our DFT code, Ir's d orbitals hold 7.04 electrons, and dxy + dx²−y² − (dxz + dyz)/2 − dz² is −0.53, with z along the axis of Vzz. These counts move charge from anions to cations, so they compare only between sites with like neighbours, and to about 0.03 electron. A positive imbalance makes Vzz more positive, but uneven p orbitals, which aren't counted, often outweigh it.", "The gradient at Ir is less sure than the known error says.", "The remaining notes are on the crystal's structure and ground state.", "The ground state's band edges weren't searched for again with spin–orbit coupling, so its gap with that may be too wide.", "Without a U, the gap in r²SCAN of a compound with moments on an open d shell can be several times too narrow.", "Spin–orbit coupling takes the ground state's largest spin moment from 0.45 to 0.28 μB, as VASP has it in r²SCAN."]}, "run_times": {"this_property": ["Our DFT code, r²SCAN single point with electric field gradients (40 atoms, 96 k-points, spin-polarised): 80 s on 16 vCPUs (Intel Xeon).", "Our DFT code, r²SCAN single point (40 atoms, 96 k-points, spin-polarised): 66 s on 16 vCPUs (AMD EPYC).", "Together these used 39 vCPU-minutes."]}}